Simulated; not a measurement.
{"fragment": "Ti(cyclo[CCHCHCHCH])(CH3)2Cp", "formula": "TiC12H15", "abbreviations": {"Cp": "cyclopentadienyl, C5H5"}, "face": "C54-TiSi₂(131)", "about": "Part of a network of reactions for the thermal atomic layer deposition of TiSi2 on itself. The slab was cut from the crystal at rev-vdW-DF2's lattice (a = 4.805, b = 8.267, c = 8.541 Å), and is 7.5 Å thick, with its lowest 50% of atoms held and Si and Ti outermost. In rev-vdW-DF2 its surface energy is 10% above that of the lowest face that was tried, (111), at chemical potentials midway between those of the film's equilibria with its two neighbouring solids. In rev-vdW-DF2's tests of this slab with Cl, CO and an adatom, a finer k-mesh than the energies' moved an energy of adsorption by up to 0.01 eV (0.8%), a wider cell (where the site was the same) by 0.008 eV (0.5%), and more held layers by 0.01 eV (0.7%), where the percentages are of those energies' mean size. By rev-vdW-DF2's static energies this ending would take up more Si even at the film's Si-poor limit, so a lone fragment here binds to a face that would probably be partly covered. The film is taken to be this form of the crystal, though it may grow in another, or be amorphous.", "method": "Plane-wave PAW DFT. rev-vdW-DF2 made the structures and vibrations, from starts that learned potentials proposed, and r²SCAN+rVV10, optB88-vdW and RPBE are single points on those structures. optB88-vdW is close kin to rev-vdW-DF2, so their agreement shows little, and RPBE has no dispersion, so it binds large fragments too weakly. A star marks what is adsorbed. Each fragment is alone in its cell on a clean face, where a film that grows is crowded and rough. Energies are electronic, with no zero-point energy unless they say so. The slab is Ti40Si80, with its lowest 60 atoms held, in a cell of 1.84 nm² by 27.5 Å, with a dipole correction. Its k-mesh is 2×2 shifted for structures and 3×3 for energies, which are extrapolated from a Gaussian smearing of 0.2 eV. Each energy had a search for lower electronic states. rev-vdW-DF2's also tested for a magnet, and the other methods have spin only where it found one. Free molecules and solids were relaxed in rev-vdW-DF2 too, in cells and meshes of their own, and each method has one cutoff for them and the slab. Atoms count as bonded within 1.22 times the sum of their covalent radii plus 0.1 Å, and hollows of different stacking aren't told apart. Wavenumbers are with the slab held still, so by the reduced mass the stretch of a bond to one of its atoms is too low, by up to about half where that atom is much the lighter.", "search": "The learned potential PET-MAD relaxed 112 starts, which were made by docking it at random sites. It then tried 96 changes to the lowest. Another learned potential relaxed 144 more starts. DFT relaxed 4 of the proposed structures.", "known_errors": ["Against 9 binding energies of H, O and small molecules on Ru, Rh and Ir, derived from measurements, the mean absolute error was 0.33 eV (29% of the mean size) in rev-vdW-DF2, 0.49 (43%) in r²SCAN+rVV10, 0.33 (29%) in optB88-vdW and 0.29 (25%) in RPBE. In rev-vdW-DF2, all of them were too strong. RPBE's error is mostly that of NH₃ and two alkanes, which it binds too weakly or not at all. In rev-vdW-DF2, 7 differences between them of over 0.2 eV (0.61 on average) were 25% off, and 100% had the right sign. So rev-vdW-DF2 missed our pass mark (0.2 eV and 25%, with differences under 50% off and 85% right in sign). Trends between faces are barely tested. No measured case had a halogen, a precursor or a large ligand, or was on Mo or a compound.", "In all 26 whole reactions that were checked against tabulated enthalpies (of metal halides, carbonyls and RuO₄), all four methods put the way from the gaseous precursor to the film too far uphill, by a mean 1.6 to 1.9 eV a molecule (47% to 57% of the mean size). Their spread doesn't show this error, and how it's shared among the steps is unknown.", "A random 75 early fragments were searched again, about three times as hard and from another seed. In rev-vdW-DF2 that found a state over 0.1 eV lower (3% of a mean formation energy) in 6 of them, by at most 0.8 eV. The larger ones among them had had about 50 to 65 starts on PET-MAD, where later ones have 112."], "first_starts_that_became_something_else_on_PET-MAD": {"Ti(cyclo[CCHCHCHCH])(CH3)(Cp)* + CH3*": 23, "Ti(MeCp)(CH3)(Cp)*": 7, "Ti([CH]1[CH][CH][C]([CH]2[CH][CH][CH][CH]2)[CH]1)(CH3)2*": 6, "Ti([C]1[CH][CH][CH][CH]1[CH]1[CH][CH][CH][CH]1)(CH3)2*": 2, "others": 7}, "formation_energy_eV": {"reaction": "Ti(solid) + 12 CH4(g) → Ti(cyclo[CCHCHCHCH])(CH3)2(Cp)* + 16.5 H2(g)", "rev-vdW-DF2": 9.74, "r²SCAN+rVV10": 11.06, "optB88-vdW": 9.54, "RPBE": 13.63, "range": "4.09 eV, 37% of their mean size (1.52 eV without RPBE)", "signs": "agree"}, "in_rev-vdW-DF2": {"bonded": "Ti to 1 Si and 1 Ti; C to 1 Ti (×6); H to 1 Ti (×2)", "bonds_to_the_slab_Å": {"Ti1–Si(s)": [2.98], "Ti1–Ti(s)": [3.23], "C2–Ti(s)": [2.09], "H3–Ti(s)": [2.14], "H5–Ti(s)": [2.01], "C20–Ti(s)": [2.37], "C21–Ti(s)": [2.36], "C23–Ti(s)": [2.4], "C25–Ti(s)": [2.41], "C27–Ti(s)": [2.38]}, "own_bonds_Å": {"Ti1–C2": 2.36, "Ti1–C6": 2.19, "Ti1–C10": 2.38, "Ti1–C12": 2.38, "C10–C12": 1.42, "Ti1–C14": 2.39, "C12–C14": 1.42, "Ti1–C16": 2.42, "C14–C16": 1.42, "Ti1–C18": 2.42, "C10–C18": 1.42, "C16–C18": 1.41, "Ti1–C20": 2.15, "C20–C21": 1.44, "C21–C23": 1.42, "C23–C25": 1.42, "C20–C27": 1.43, "C25–C27": 1.42}, "bader_charge_e": -0.62, "bader_charges_e": {"Ti1": 1.69, "C2": -0.58, "C6": -0.34, "C10": -0.15, "C12": -0.11, "C14": -0.11, "C16": -0.13, "C18": -0.14, "C20": -0.45, "C21": -0.18, "C23": -0.14, "C25": -0.17, "C27": -0.16}, "work_function_eV": {"clean": 4.37, "with_it": 4.17}, "d_band_centre_of_the_bonded_atoms_when_clean_eV": 0.95, "largest_move_of_a_slab_atom_Å": 0.3, "wavenumbers_cm-1": "51 56 68 84 100 113 132 183 197 229 239 255 274 289 299 309 327 350 358 383 412 443 451 524 581 592 597 605 621 634 655 791 796 811 812 822 828 830 832 838 866 885 894 908 1008 1011 1017 1019 1050 1053 1062 1098 1119 1122 1130 1166 1251 1273 1336 1366 1369 1371 1376 1395 1406 1412 1429 1432 1455 2595 2771 2898 2990 3019 3068 3106 3109 3112 3120 3129 3134 3147 3157 3170", "poses_and_their_eV_above_it_on_the_structures_mesh": [["Ti to 1 Si and 1 Ti; C to 1 Ti (×6); H to 1 Ti (×2)", 0.0], ["C to 1 Ti (×2); H to 1 Ti (×2); C to 1 Si", 0.11], ["Ti to 1 Si and 1 Ti; C to 1 Ti (×7); H to 1 Ti (×2)", 0.19], ["Ti to 1 Si and 1 Ti; C to 1 Ti (×2); H to 1 Ti (×2); C to 1 Si and 1 Ti; C to 1 Si", 0.58]], "structure_Å": "Ti1 0.00 0.00 2.51; C2 1.09 2.06 2.16; H3 2.20 2.05 1.96; H4 1.00 2.36 3.20; H5 0.64 2.95 1.60; C6 1.89 -0.07 3.62; H7 2.14 0.82 4.21; H8 1.92 -0.95 4.28; H9 2.65 -0.18 2.83; C10 -2.22 -0.44 3.27; H11 -2.87 -1.05 2.65; C12 -1.32 -0.89 4.27; H13 -1.17 -1.93 4.58; C14 -0.64 0.23 4.80; H15 0.11 0.21 5.59; C16 -1.13 1.39 4.15; H17 -0.83 2.41 4.34; C18 -2.11 0.98 3.20; H19 -2.68 1.63 2.56; C20 0.36 -2.11 2.34; C21 -0.59 -3.19 2.29; H22 -1.67 -3.08 2.36; C23 0.07 -4.44 2.20; H24 -0.40 -5.42 2.17; C25 1.47 -4.18 2.20; H26 2.26 -4.93 2.20; C27 1.63 -2.77 2.30; H28 2.60 -2.27 2.40; Si(s) -1.44 0.83 0.04; Ti(s) 1.21 1.76 0.09; Ti(s) 0.54 -3.15 0.22"}, "notes_on_the_results": {"doubts": ["It has a ring that lies on the slab, and holds its Ti by only one carbon, so it's well on the way to splitting."]}, "run_times": ["a search for a fragment's poses with the learned potential PET-MAD (148 atoms): 1,412 s on 16 vCPUs (AMD EPYC).", "relaxations with a learned potential, and not DFT (148 atoms): 38 s on one shared H100.", "rev-vdW-DF2 relaxation of a slab, 5 runs (120 to 148 atoms): 102 to 2,211 s each on 16 vCPUs (AMD EPYC, Intel Xeon).", "rev-vdW-DF2 single point on a slab, with a search for lower electronic states, 3 runs (120 to 148 atoms): 76 to 1,359 s each on 16 vCPUs (AMD EPYC, Intel Xeon).", "r²SCAN+rVV10 single point on a slab, with a search for lower electronic states, 2 runs (120 to 148 atoms): 217 to 324 s each on 16 vCPUs (AMD EPYC).", "optB88-vdW single point on a slab, with a search for lower electronic states, 2 runs (120 to 148 atoms): 103 to 125 s each on 16 vCPUs (AMD EPYC).", "RPBE single point on a slab, with a search for lower electronic states, 2 runs (120 to 148 atoms): 221 to 273 s each on 16 vCPUs (Intel Xeon).", "rev-vdW-DF2 force constants of an adsorbate by finite differences in the DFT code, 5 runs (148 atoms): 1,132 to 4,274 s each on 16 vCPUs (AMD EPYC, Intel Xeon)."]}